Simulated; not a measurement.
{"formula": "CrP2S6", "space_group": "R3", "property": "plasma frequency and Fermi velocity", "method": {"name": "r²SCAN+rVV10", "program": "The DFT code and BoltzTraP2 26.3.1", "known_error": "In our tests on 28 metals, its plasma frequencies missed the measured ones by 13% in the median and were mostly too high, most of all in the magnets Fe and FeSn, at 1.7 and 2.6 times the measured."}, "notes": ["BoltzTraP2 interpolated the bands from 545 irreducible k-points. The sums over the Fermi surface are at 300 K, without spin–orbit coupling. The plasma frequency is Drude's, unscreened. All electrons are taken to have one mean free path λ, which isn't calculated. Correlations that make electrons heavier are left out.", "These are the figures of the magnetic order that is given, and can change much with that order.", "The remaining notes are on the crystal's structure and ground state.", "Without a U, r²SCAN+rVV10 can turn an insulating sulfide or selenide with moments into a metal, as r²SCAN did GaV₄S₈ in our tests, though most such metals had no gap in HSE06 either.", "r²SCAN+rVV10 can give a metal moments that are too large, or that the real one lacks, and can choose the wrong order."], "structure": {"cell": {"a": 5.848, "c": 18.893}, "sites": [["Cr", "3a", 0, 0, 0], ["P", "3a", 0, 0, 0.2754], ["P", "3a", 0, 0, 0.3909], ["S", "9b", 0.0146, 0.3576, 0.7499], ["S", "9b", 0.0154, 0.6569, 0.5834]], "relaxed_in": "r²SCAN+rVV10", "starting_structure": "a calculated one from the Alexandria database"}, "values": {"plasma_frequency_eV": 1.14, "rms_fermi_velocity_1e5_m_per_s": 1.21, "resistivity_times_mean_free_path_1e-16_ohm_m2": 49.1, "spin_polarisation_of_current_percent": 100}, "ground_state": {"method": "r²SCAN+rVV10", "program": "dft", "energy_above_hull_meV_per_atom": 79, "magnetic_order": "ferromagnetic"}, "notes_on_the_results": {"notes": ["The resistivity times λ is 48.2 × 10⁻¹⁶ Ω m² in the ab plane and 51.0 along c, with a harmonic mean of 49.1.", "The mean plasma frequency is 1.14 eV for the majority spin and 0.01 eV for the minority spin, which add in squares. In these sums the two spins have 0.70 and 0.00 states per eV and atom. With one relaxation time, the current's spin polarisation is 100%, in favour of the majority spin."]}, "run_times": {"this_property": ["r²SCAN+rVV10 single point with band energies, 3 runs (9 atoms, 567 k-points, spin-polarised): from 43 s (bands at 218 k-points) to 57 s (bands at 545 k-points) on 16 vCPUs (AMD EPYC), summing to 2.5 min.", "BoltzTraP2, band interpolation and Boltzmann transport, 2 runs (9 atoms, 4 bands): 3 s (218 irreducible k-points) and 4 s (545 irreducible k-points) on 4 vCPUs (AMD EPYC).", "Together these used 41 vCPU-minutes."]}}